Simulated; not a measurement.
{"molecule": "AlMe2(hfac)", "what": "The cross section and rate for the ionisation of (hexafluoroacetylacetonato)dimethylaluminium by electrons, with its polarisability, in the gas", "formula": "C7H7AlF6O2", "ligands": {"Me": "methyl", "hfac": "hexafluoroacetylacetonato"}, "about": "Each species is calculated as one molecule in vacuum, in its lowest form found. Molecules are chosen to fill series, and some have never been made.", "series": ["The ions of MMe2(hfac), in the gas", "The ions of AlMe2X, in the gas", "The ions of AlMeₙ(hfac), in the gas"], "method": {"structure": "The lowest form found of the neutral, a singlet, from starts that the learned potential OrbMol-v2 proposed. It was relaxed in ωB97X-D3(BJ), in PySCF.", "cross_section": "The binary-encounter-Bethe (BEB) model of Kim and Rudd (Phys. Rev. A 50, 3954), a formula with no fitted constant, on the binding and kinetic energies of Hartree–Fock orbitals from PySCF 2.15.1. Those are in def2-TZVP. The level with the largest share (98%) of the orbital that ωB97X-D3(BJ)'s ion lacks is moved to ωB97M-V's vertical ionisation energy, as is any that lies above that, and the others keep Hartree–Fock's energies, which are often too deep. The rates depend strongly on those levels, so they're rougher than the peak. It's the total over all the ions that a collision gives, but leaves out excitation followed by autoionisation. Orbitals of like energies are listed together. Atoms beyond Ne have that basis uncontracted, and SBKJC core potentials, after Huo and Kim (Chem. Phys. Lett. 319, 576). Ionisation from those cores is left out.", "on_G₀W₀'s_levels": "The same sum, on ωB97X-D3(BJ)'s orbitals in that basis, with their binding energies from PySCF's G₀W₀ (density-fitted, by analytic continuation), and with no level moved. Each estimates a band of the photoelectron spectrum, without spin–orbit coupling, though beyond about 20 eV a real band often breaks up into satellites. Levels that DFT puts deeper than 40 eV only keep DFT's energies, and are marked so. A level's make-up is Löwdin's, in the free atoms' orbitals.", "dipole_and_polarisability": "ωB97M-V without its VV10 term, in PySCF, with all electrons in x2c-TZVPPall and diffuse functions. The polarisability is the electronic part alone, from the dipole in small static fields."}, "checks_against_measurements": ["On 13 measured peak cross sections of main-group molecules (etchants, CO2 and halides of Si, Ga, Ge and Sn), BEB on Hartree–Fock's levels is off by a mean of 1.54 Å² (20.6%), and it misses the limits that were set beforehand (20% in values, 50% in their differences, and 85% of those with the right sign). Its mean signed error is -9.8%, and its largest is 3.71 Å². Its differences between related molecules are 38% off, and 10 of the 11 that are clearly not zero have the right sign. On those 13, BEB on G₀W₀'s levels is off by 22.7%, and misses the limits too. On 7 more (alcohols, oxides of nitrogen and C2H2), which are too few to judge, the two are off by 12.5% and 20.6%, or 16.1% and 19.5% with a rough value for SiMe4.", "The rates, and the cross sections away from the peak, aren't checked.", "On 240 measured photoelectron bands up to 20 eV, of 50 small closed-shell molecules with no metal (matched in order), G₀W₀ is off by a mean of 0.24 eV (1.6%) and at most 1.0 eV, which passes the limit of 3% that was set beforehand. On 58 measured first bands of closed shells, many with heavy atoms, G₀W₀ is off by a mean of 0.15 eV (1.3%) and at most 0.5 eV, which passes the limit of 3% that was set beforehand. Radicals' aren't checked.", "On 16 measured polarisabilities (of hydrides, halides, three metallocenes and OsO4), ωB97M-V is off by a mean of 0.31 Å³ (3.6%), which passes the limit of 6% that was set beforehand, as do its trends. It had no case like this one, so this counts as unchecked."], "vertical_ionisation_energy_eV": {"ωB97M-V": 9.57, "PBE0-D3(BJ)": 9.22, "r²SCAN-D4": 9.0, "B2GP-PLYP-D3(BJ)": 9.53}, "Hartree–Fock_orbitals_[binding_eV,kinetic_eV,electrons]": [[10.4, 33.5, 2, "moved to the ionisation energy"], [11.5, 34.3, 2], [12.4, 27.3, 2], [13.9, 66.5, 2], [14.3, 25.1, 8], [15.6, 58.9, 2], [16.5, 55.7, 2], [17.4, 61.2, 2], [17.7, 51.7, 2], [17.8, 71.2, 2], [18.5, 94.6, 4], [19.0, 89.3, 8], [19.5, 57.7, 2], [20.1, 81.6, 8], [20.7, 64.7, 2], [22.0, 58.2, 2], [22.0, 66.5, 2], [23.3, 74.7, 8], [24.4, 55.6, 2], [24.5, 32.4, 2], [24.9, 36.7, 2], [25.5, 69.3, 2], [27.8, 67.7, 2], [29.0, 63.2, 2], [30.9, 49.7, 2], [39.9, 70.8, 4], [45.3, 105.0, 8], [47.9, 91.1, 4], [305.1, 435.8, 6], [312.5, 436.3, 8], [561.2, 794.3, 4], [717.6, 1013.4, 12]], "BEB_cross_section_Å²": {"10 eV": 0.0604, "12 eV": 0.398, "15 eV": 1.51, "20 eV": 4.68, "30 eV": 11.6, "50 eV": 19.0, "70 eV": 21.7, "100 eV": 22.5, "200 eV": 19.6, "500 eV": 12.5, "1000 eV": 7.81}, "its_peak": {"eV": 97, "Å²": 22.5}, "BEB_rate_coefficient_for_Maxwellian_electrons_m³_per_s": {"kT = 2 eV": {"value": 2.6e-16, "with_the_methods'_highest_and_lowest_ionisation_energies": [2.6e-16, 3.3e-16]}, "kT = 3 eV": {"value": 2.4e-15, "with_the_methods'_highest_and_lowest_ionisation_energies": [2.4e-15, 2.7e-15]}, "kT = 5 eV": {"value": 1.8e-14, "with_the_methods'_highest_and_lowest_ionisation_energies": [1.8e-14, 1.9e-14]}, "kT = 10 eV": {"value": 1.1e-13, "with_the_methods'_highest_and_lowest_ionisation_energies": [1.1e-13, 1.2e-13]}}, "on_G₀W₀'s_levels": {"G₀W₀_levels_[binding_eV,kinetic_eV,electrons,make-up]": [[9.9, 34.4, 2, "73% C 2p"], [10.9, 39.3, 2, "64% C 2p, 26% O 2p"], [11.7, 30.2, 2, "66% C 2p"], [12.0, 69.8, 2, "61% O 2p, 22% C 2p"], [13.6, 25.9, 6, "58% C 2p, 38% H 1s"], [13.7, 31.2, 2, "53% C 2p, 29% H 1s"], [13.7, 55.1, 2, "42% O 2p, 26% C 2p"], [14.9, 67.1, 2, "53% O 2p, 28% F 2p"], [15.6, 81.9, 4, "68% F 2p"], [15.8, 88.2, 6, "84% F 2p"], [16.5, 86.3, 6, "85% F 2p"], [16.7, 69.1, 2, "56% F 2p, 22% C 2p"], [17.4, 53.2, 2, "28% C 2p, 28% F 2p"], [17.4, 68.6, 2, "65% F 2p"], [17.4, 83.3, 6, "93% F 2p"], [18.2, 58.3, 2, "38% O 2p, 38% C 2p"], [19.2, 63.8, 2, "33% F 2p, 30% C 2p"], [19.5, 56.3, 2, "38% O 2p"], [20.9, 75.7, 8, "70% F 2p"], [21.7, 58.4, 2, "38% F 2p, 31% C 2p"], [21.8, 34.4, 4, "48% C 2s, 36% H 1s"], [22.7, 72.7, 2, "48% F 2p, 21% C 2p"], [24.4, 68.8, 2, "32% F 2p, 24% C 2p"], [25.3, 63.9, 2, "31% C 2p, 27% C 2s"], [26.4, 50.8, 2, "48% C 2s, 30% C 2p"], [33.7, 71.5, 4, "56% O 2s"], [38.8, 105.3, 8, "81% F 2s"], [40.3, 89.3, 4, "68% F 2s, 21% C 2s", "DFT's"], [279.2, 435.4, 6, "99% C 1s", "DFT's"], [285.7, 435.7, 8, "100% C 1s", "DFT's"], [524.7, 793.8, 4, "100% O 1s", "DFT's"], [675.5, 1012.8, 12, "100% F 1s", "DFT's"]], "BEB_cross_section_Å²": {"10 eV": 0.0173, "12 eV": 0.416, "15 eV": 1.95, "20 eV": 6.27, "30 eV": 14.6, "50 eV": 22.8, "70 eV": 25.7, "100 eV": 26.3, "200 eV": 22.6, "500 eV": 14.2, "1000 eV": 8.89}, "its_peak": {"eV": 93, "Å²": 26.4}, "BEB_rate_coefficient_for_Maxwellian_electrons_m³_per_s": {"kT = 2 eV": 3.1e-16, "kT = 3 eV": 3e-15, "kT = 5 eV": 2.3e-14, "kT = 10 eV": 1.4e-13}, "agreement": "Its first level, at 9.86 eV, is 3% above ωB97M-V's vertical ionisation energy. Its peak is 17% above that on Hartree–Fock's levels, and its rate at kT = 3 eV is 26% above theirs."}, "in_ωB97M-V": {"dipole_moment_D": 1.27, "mean_polarisability_Å³": 18.2}, "atoms_in_ωB97X-D3(BJ)_Å": "Al 0.000 0.000 0.000; C -1.334 -1.025 0.974; H -2.359 -0.758 0.663; H -1.272 -0.844 2.061; H -1.220 -2.111 0.818; C 0.182 1.935 -0.010; H -0.727 2.426 -0.396; H 0.353 2.333 1.005; H 1.025 2.272 -0.638; F 1.612 -2.256 -4.429; C 0.602 -1.612 -3.825; F 0.349 -0.491 -4.510; F -0.483 -2.396 -3.873; C 0.928 -1.271 -2.353; O 0.025 -0.605 -1.779; C 2.130 -1.711 -1.788; C 2.414 -1.410 -0.451; C 3.739 -1.892 0.180; F 4.463 -2.635 -0.670; F 3.483 -2.629 1.267; F 4.476 -0.835 0.544; O 1.686 -0.755 0.344; H 2.837 -2.284 -2.381", "run_times": ["ωB97X-D3(BJ) relaxations of a neutral species, with its vibrations, and its single points in four functionals and with spin–orbit coupling, and its ions at that structure, its Hartree–Fock orbitals and its dipole in small fields, in PySCF (23 atoms): 2,284 s on 16 vCPUs (AMD EPYC).", "ωB97X-D3(BJ) single points of a neutral and its cation, with the neutral's Hartree–Fock orbitals and G0W0 levels, in PySCF (23 atoms): 392 s on 16 vCPUs (AMD EPYC)."]}